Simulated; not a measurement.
{"formula": "Y3ThP4", "space_group": "Cmmm", "property": "Bader charges", "method": {"name": "r²SCAN, with Bader's analysis of the density", "program": "our DFT code", "known_error": "In our tests on over 100 crystals, our DFT code's and VASP's mean charges of an element differed by 0.01 e in the median, and by about 0.3 e at most, in perchlorates, where our DFT code's match a calculation with all the electrons."}, "notes": ["A Bader charge is not an oxidation state: in a salt it's usually smaller, and in an alloy it also counts how the atoms share the space.", "Our own script averages the atoms' charges, and gives any maximum of the density on a bond between two like atoms of a non-metal or metalloid to those atoms.", "Electrons between the atoms, as in an electride, count as an atom's unless the density has a maximum there.", "The values leave out spin–orbit coupling."], "structure": {"cell": {"a": 8.099, "b": 11.454, "c": 4.061}, "sites": [["Y", "2a", 0, 0, 0], ["Y", "4f", 0.25, 0.25, 0.5], ["Th", "2b", 0.5, 0, 0], ["P", "4h", 0.2457, 0, 0.5], ["P", "4i", 0, 0.2483, 0]], "relaxed_in": "r²SCAN", "starting_structure": "a calculated one from the Alexandria database"}, "values": {"mean_charges_e": {"Y": 1.84, "Th": 2.0, "P": -1.88}, "mean_basin_volumes_Å3": {"Y": 15.3, "Th": 21.8, "P": 30.2}}, "ground_state": {"method": "r²SCAN", "program": "our DFT code", "energy_above_hull_meV_per_atom": 2, "magnetic_order": "none"}, "run_times": {"this_property": ["Our DFT code, r²SCAN single point with Bader charges (8 atoms, 432 k-points): 36 s on 4 vCPUs (Intel Xeon)."]}}